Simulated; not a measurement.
{"title": "SiH₃Cl(g) → SiH₃* + Cl*, at the two atoms of one dimer (bare Ge and bare Sn) on otherwise H-covered Ge(001)-2×1", "sort": "dissociative adsorption", "process": "epitaxy on Ge from the vapour, or its doping, pretreatment or contamination", "equation": "SiH₃Cl(g) → SiH₃* + Cl*", "surface": "H-covered Ge(001)-2×1: rows of dimers, eight to a cell. Each dangling bond bears H, except at the reacting site. The site is the two atoms of one dimer (Ge and Sn), which are bare. What it costs to uncover a site isn't counted. In the equation, * marks a group on the surface.", "molecules": ["chlorosilane"], "series": [{"series": "dissociative adsorption, as the site's atoms change (reaction: SiH₃Cl(g) → SiH₃* + Cl*; crystal: Ge; face: (001)-2×1; cover of the other sites: H; site: the two atoms of one dimer)", "what_changes": "the site's atoms", "here": "at the two atoms of one dimer (bare Ge and bare Sn)"}, {"series": "dissociative adsorption, as the reaction changes (crystal: Ge; face: (001)-2×1; cover of the other sites: H; at the two atoms of one dimer (bare Ge and bare Sn))", "what_changes": "the reaction", "here": "SiH₃Cl(g) → SiH₃* + Cl*"}, {"series": "dissociative adsorption, as the site changes (reaction: SiH₃Cl(g) → SiH₃* + Cl*; crystal: Ge; face: (001)-2×1; cover of the other sites: H; site's atoms: Ge and Sn)", "what_changes": "the site", "here": "at the two atoms of one dimer (bare Ge and bare Sn)"}], "method": {"slab": "The slab has 7 atomic layers, and was built at the bulk's r²SCAN+rVV10 lattice constants. Its lowest two layers are held, as is the underside's ending of H. The top's reconstruction and cover were chosen, and weren't tested against others. For this record DFT relaxed all but the 64 held atoms of the slab's 158 (SnGe₁₁₁H₄₆), in a periodic cell of 16.00 by 16.00 Å at 90° (2.56 nm²) that is 27.5 Å high.", "dft": "Plane-wave PAW DFT in our DFT code, with a cutoff of 510 eV (around which the plane waves fade out), the single k-point (0.25, 0.25), Gaussian smearing of 0.02 eV and a dipole correction. Each gas is one molecule in a box, at the same cutoff. Structures were converged on r²SCAN+rVV10's own forces, to 0.03 eV/Å unless a doubt says otherwise, by our optimiser, in which a learned potential only chooses the next point. Each energy is then a single point with a search for lower electronic states, magnetic ones included. The values in HSE06-D3(BJ), rev-vdW-DF2 and RPBE are such single points on r²SCAN+rVV10's structures, and not those methods' own minima or saddles. RPBE has no dispersion term, so can put a state that dispersion binds, as it does a large adsorbed molecule, far too high.", "search": "Paths were searched with the potential PET-MAD (PET-MAD-S 1.6, learned from r²SCAN without spin), with D3(BJ) added. From 2 choices of reacting atoms it relaxed 109 poses with the bonds half made, tried to climb from 20 of them to saddles, and drove the bonds from 10 other starts, and found 10 paths, repeats included. The choices were of these sorts: SiH₃ goes to the Ge atom and Cl to the Sn atom; SiH₃ goes to the Sn atom and Cl to the Ge atom. 3 of the lowest paths were then tried in DFT. The record gives one that runs downhill from the gas if there is one, and otherwise the lowest, preferring those without side reactions. Each saddle has a negative curvature in DFT, and was followed down on both sides. A lower path, or another reaction altogether, may exist. Any barrier between the gas and the path's start wasn't searched for in DFT.", "clusters": "A value “on a cluster” is the slab's in HSE06-D3(BJ), plus the named method's less HSE06-D3(BJ)'s on H15ClGe8SiSn, which is cut from each structure around the reacting atoms, with H on its 12 cut bonds. A gas is its own cluster. Those runs are our DFT code's, all-electron and scalar-relativistic, with the functionals in x2c-TZVPPall with added diffuse functions, and with no counterpoise correction. Whatever the cluster leaves out, such as most of a molecule's binding by dispersion, stays the hybrid's. As a test of the cut, the change from r²SCAN+rVV10 to HSE06-D3(BJ) in the barrier differs by 0.06 eV between cluster and slab, or 9% of that value.", "zero_point_terms": "They are harmonic, from the vibrations of 11 atoms at and around the reacting bonds, with all the others held. Each is for r²SCAN+rVV10's own states, and needn't suit a method whose value is between others.", "warnings": "The optimiser's points go through the program's interface for dynamics, which can warn of a trajectory's energy whenever the search jumps to an unrelated structure. A real change of electronic state at a given structure shows against its single point, and is then listed as a doubt."}, "known_errors": ["This sort of step missed our check against measurements. Against 3 measured activation energies of hydrides' and HCl's sticking on Si(001) and Ge(001), with zero-point terms added and the lowest of our mechanisms for each, r²SCAN+rVV10 was off by 0.33 eV on average (98% of their mean size), and too low in each. On the same structures the error was 0.26 eV (77%) in HSE06-D3(BJ), 0.21 eV (62%) in rev-vdW-DF2, 0.19 eV (57%) in RPBE. An apparent activation energy of sticking is only a rough measure of the saddle's energy from the gas.", "In 94 random steps of this kind, a second search with two to four times the tries found a path more than 0.1 eV lower, or one with no barrier, in 6, where barriers averaged 1.0 eV. Six slower ones hadn't ended, and neither search can find a mechanism that wasn't among its routes.", "On our structures, mostly of non-metals, VASP's single points repeated 133 of r²SCAN+rVV10's barriers to 0.008 eV on average (1% of their mean size), and 159 reaction energies to 0.012 eV (1%). A finer k-mesh moved such values by under 0.01 eV on average (under 1%), and by 0.17 eV at most.", "Energies are electronic ones, extrapolated to no smearing, with no zero-point, thermal or entropy terms and no spin–orbit coupling. They hold for this slab and coverage, and the slab's size wasn't varied for this case."], "doubts": ["Some of these results are doubtful; see the notes after them."], "reacting_bonds": {"site_and_mechanism": "SiH₃ goes to the Ge atom and Cl to the Sn atom", "bonds_to_form": ["Si159–Ge11", "Cl160–Sn12"], "bonds_to_break": ["Si159–Cl160"]}, "outcome": "One saddle was found on the path.", "values": [{"quantity": "barrier", "definition": "The energy of the saddle less that of the adsorbed complex. The path itself starts 0.11 eV above the latter, and no barrier between those two was calculated.", "eV": {"r²SCAN+rVV10": 0.65, "HSE06-D3(BJ)": 0.73, "rev-vdW-DF2": 0.77, "RPBE": 0.5, "ωB97M-V on a cluster": 0.86}, "agreement": "The slab's 3 methods with dispersion span 0.12 eV, or 18% of r²SCAN+rVV10's value.", "zero_point_term_to_add_eV": {"r²SCAN+rVV10": -0.03}}, {"quantity": "saddle's energy from the gas", "definition": "The energy of the saddle less that of the reactants apart. It's negative where the saddle lies below the gas's level.", "eV": {"r²SCAN+rVV10": 0.16, "HSE06-D3(BJ)": 0.1, "rev-vdW-DF2": 0.33, "RPBE": 0.76, "ωB97M-V on a cluster": 0.22}, "agreement": "The slab's 3 methods with dispersion agree on the sign, and span 0.23 eV, or 144% of r²SCAN+rVV10's value. RPBE, without dispersion, has the same sign as r²SCAN+rVV10.", "zero_point_term_to_add_eV": {"r²SCAN+rVV10": 0.0}}, {"quantity": "reverse barrier", "definition": "The energy of the saddle less that of the path's end.", "eV": {"r²SCAN+rVV10": 1.64, "HSE06-D3(BJ)": 1.7, "rev-vdW-DF2": 1.44, "RPBE": 1.48, "ωB97M-V on a cluster": 1.78}, "agreement": "The slab's 3 methods with dispersion span 0.26 eV, or 16% of r²SCAN+rVV10's value.", "zero_point_term_to_add_eV": {"r²SCAN+rVV10": 0.0}}, {"quantity": "largest rise", "definition": "Each method's own largest rise from one state to a later one, between the reactants and the products, among the states that it calculated. In r²SCAN+rVV10 it's from the adsorbed complex to the saddle.", "eV": {"r²SCAN+rVV10": 0.65, "HSE06-D3(BJ)": 0.73, "rev-vdW-DF2": 0.77, "RPBE": 0.76, "ωB97M-V on a cluster": 0.86}, "agreement": "The slab's 3 methods with dispersion span 0.12 eV, or 18% of r²SCAN+rVV10's value.", "zero_point_term_to_add_eV": {"r²SCAN+rVV10": -0.03}}, {"quantity": "adsorption energy", "definition": "The energy of the adsorbed complex less that of the reactants apart. It's negative where the gas binds, before it reacts. Only places near the reacting sites were searched.", "eV": {"r²SCAN+rVV10": -0.49, "HSE06-D3(BJ)": -0.63, "rev-vdW-DF2": -0.43, "RPBE": 0.27, "ωB97M-V on a cluster": -0.64}, "agreement": "The slab's 3 methods with dispersion agree on the sign, and span 0.20 eV, or 41% of r²SCAN+rVV10's value. RPBE, without dispersion, has the opposite sign to r²SCAN+rVV10.", "zero_point_term_to_add_eV": {"r²SCAN+rVV10": 0.03}}, {"quantity": "reaction energy", "definition": "The energy of the path's end less that of the reactants apart. It's negative where the step releases energy. The product is the minimum in which this path ends, and may not be the lowest.", "eV": {"r²SCAN+rVV10": -1.48, "HSE06-D3(BJ)": -1.6, "rev-vdW-DF2": -1.11, "RPBE": -0.71, "ωB97M-V on a cluster": -1.56}, "agreement": "The slab's 3 methods with dispersion agree on the sign, and span 0.49 eV, or 33% of r²SCAN+rVV10's value. RPBE, without dispersion, has the same sign as r²SCAN+rVV10.", "zero_point_term_to_add_eV": {"r²SCAN+rVV10": 0.0}}], "rate_constants": {"about": "log₁₀ of rates in s⁻¹ over one saddle at one site, by harmonic transition-state theory. Each takes its method's energies, and r²SCAN+rVV10's quantum vibrations of the atoms that the zero-point terms cover, with those under 50 cm⁻¹ raised to that. The spread is that of the methods with dispersion. It isn't the whole error, since tunnelling, other paths, anharmonic motion and the other atoms' entropy are left out. None is given where a barrier is too low for the theory, or from a molecule that the method binds by under 3kT. They haven't been checked against measurements, and aren't rates of growth or etching.", "tables": [{"of": "From the gas over the saddle. It's for a free site and an ideal gas at 1 Torr, and holds while adsorbed molecules mostly desorb again. None is given where they would mostly fill the site.", "rates": [{"celsius": 300, "log10_per_second": {"r²SCAN+rVV10": 0.0, "HSE06-D3(BJ)": 0.6, "rev-vdW-DF2": -1.5, "RPBE": -5.3, "ωB97M-V on a cluster": -0.5}, "spread_in_decades": 2.1}, {"celsius": 400, "log10_per_second": {"r²SCAN+rVV10": 0.4, "HSE06-D3(BJ)": 0.8, "rev-vdW-DF2": -0.9, "RPBE": -4.1, "ωB97M-V on a cluster": -0.1}, "spread_in_decades": 1.7}, {"celsius": 500, "log10_per_second": {"r²SCAN+rVV10": 0.6, "HSE06-D3(BJ)": 1.0, "rev-vdW-DF2": -0.5, "RPBE": -3.3, "ωB97M-V on a cluster": 0.2}, "spread_in_decades": 1.5}]}, {"of": "From the adsorbed complex over the saddle. The molecule can desorb instead, so this doesn't rank gases by how readily they react.", "rates": [{"celsius": 300, "log10_per_second": {"r²SCAN+rVV10": 7.0, "HSE06-D3(BJ)": 6.3, "rev-vdW-DF2": 6.0, "RPBE": null, "ωB97M-V on a cluster": 5.2}, "spread_in_decades": 1.8}, {"celsius": 400, "log10_per_second": {"r²SCAN+rVV10": 7.8, "HSE06-D3(BJ)": 7.3, "rev-vdW-DF2": 7.0, "RPBE": null, "ωB97M-V on a cluster": 6.3}, "spread_in_decades": 1.5}, {"celsius": 500, "log10_per_second": {"r²SCAN+rVV10": 8.4, "HSE06-D3(BJ)": 7.9, "rev-vdW-DF2": 7.7, "RPBE": null, "ωB97M-V on a cluster": 7.1}, "spread_in_decades": 1.3}]}, {"of": "Backwards from the path's end over the saddle.", "rates": [{"celsius": 300, "log10_per_second": {"r²SCAN+rVV10": -2.4, "HSE06-D3(BJ)": -2.9, "rev-vdW-DF2": -0.7, "RPBE": -1.0, "ωB97M-V on a cluster": -3.6}, "spread_in_decades": 2.9}, {"celsius": 400, "log10_per_second": {"r²SCAN+rVV10": -0.2, "HSE06-D3(BJ)": -0.7, "rev-vdW-DF2": 1.2, "RPBE": 1.0, "ωB97M-V on a cluster": -1.3}, "spread_in_decades": 2.5}, {"celsius": 500, "log10_per_second": {"r²SCAN+rVV10": 1.4, "HSE06-D3(BJ)": 0.9, "rev-vdW-DF2": 2.6, "RPBE": 2.4, "ωB97M-V on a cluster": 0.4}, "spread_in_decades": 2.2}]}]}, "states": {"about": "All of these are r²SCAN+rVV10's, unless a key names another method. An atom's number is its place in the cell, and a bonded neighbour is any atom within about 1.3 times the sum of the covalent radii, which at a saddle can be a mere contact. Energies count from the surface before the step, with any arriving gas far away. An imaginary wavenumber is from DFT's curvature along a direction that the optimiser's model gave, so its size is a lower limit. Stiff vibrations are the harmonic ones above 1300 cm⁻¹, of the atoms around the reacting bonds alone. Bader's charges are left out where their basins were doubtful, and on a slab with covalent bonds between like atoms, where their signs can mislead. Löwdin's are on another scale, and are too positive by the electrons that their orbitals miss, as their mean shows. A slab's gap and edges are those of the whole thin slab at its k-points, surface states and underside included, so they aren't the material's own. Those points omit Γ, so they can overstate even the slab's gap, and serve only to compare states. Where a molecule has no bound empty level, its LUMO is a state of its box. The dipole is the whole cell's, and is positive where its positive end is on top.", "in_order": [{"state": "the surface before the step", "is": "a minimum", "bonded_neighbours_Å": {"Ge11": "Ge23 2.43, Ge27 2.43, Sn12 2.73", "Sn12": "Ge28 2.71, Ge24 2.71, Ge11 2.73"}, "loewdin_charges_e": {"Ge11": 0.16, "Sn12": 0.08, "mean of all atoms": 0.03}, "gap_eV": {"r²SCAN+rVV10": 1.05, "HSE06-D3(BJ)": 1.43}, "band_edges_from_the_vacuum_eV": {"r²SCAN+rVV10": {"highest_filled": -5.06, "lowest_empty": -4.02}, "HSE06-D3(BJ)": {"highest_filled": -5.22, "lowest_empty": -3.79}}, "dipole_e_Å": 0.17}, {"state": "the arriving gas", "is": "a molecule of SiH₃Cl", "lengths_Å": {"Si159–Cl160": 2.05}, "stiff_vibrations_per_cm": [2246, 2255, 2256], "bonded_neighbours_Å": {"Si159": "H162 1.48, H161 1.48, H163 1.48, Cl160 2.05", "Cl160": "Si159 2.05"}, "loewdin_charges_e": {"Si159": 0.8, "Cl160": -0.26, "mean of all atoms": 0.06}, "homo_lumo_gap_eV": {"r²SCAN+rVV10": 7.31, "HSE06-D3(BJ)": 7.88}}, {"state": "the adsorbed complex", "is": "a minimum off the path, the lowest that was found with the gas whole, which may lie at another site", "energy_eV": -0.49, "lengths_Å": {"Si159–Cl160": 2.12, "Cl160–Ge11": 2.69, "Si159–H154": 2.37}, "stiff_vibrations_per_cm": [2246, 2275, 2279], "bonded_neighbours_Å": {"Ge11": "Ge23 2.46, Ge27 2.46, Cl160 2.69, Sn12 2.74", "H154": "Ge10 1.56", "Si159": "H162 1.47, H163 1.47, H161 1.47, Cl160 2.12", "Cl160": "Si159 2.12, Ge11 2.69"}, "loewdin_charges_e": {"Ge11": 0.15, "H154": -0.06, "Si159": 0.73, "Cl160": -0.15, "mean of all atoms": 0.03}, "gap_eV": {"r²SCAN+rVV10": 1.59, "HSE06-D3(BJ)": 1.97}, "dipole_e_Å": 0.33, "other_bonds_since_the_reactants": "Ge11–Cl160 formed"}, {"state": "the path's start", "is": "a minimum", "energy_eV": -0.38, "lengths_Å": {"Si159–Ge11": 3.97, "Cl160–Sn12": 2.94, "Si159–Cl160": 2.09}}, {"state": "the saddle", "is": "a saddle", "energy_eV": 0.16, "lengths_Å": {"Si159–Ge11": 2.77, "Cl160–Sn12": 2.62, "Si159–Cl160": 2.34}, "angles_deg": {"Cl160–Si159–Ge11": 83, "Si159–Cl160–Sn12": 103}, "imaginary_wavenumber_per_cm": 176, "stiff_vibrations_per_cm": [2142, 2182, 2215], "bonded_neighbours_Å": {"Ge11": "Ge23 2.48, Ge27 2.48, Sn12 2.63, Si159 2.77", "Sn12": "Ge28 2.60, Ge24 2.60, Ge11 2.63, Cl160 2.62", "Si159": "H163 1.48, H162 1.48, H161 1.49, Cl160 2.34, Ge11 2.77", "Cl160": "Si159 2.34, Sn12 2.62"}, "loewdin_charges_e": {"Ge11": -0.17, "Sn12": 0.46, "Si159": 0.63, "Cl160": -0.21, "mean of all atoms": 0.03}, "gap_eV": {"r²SCAN+rVV10": 1.74, "HSE06-D3(BJ)": 2.13}, "dipole_e_Å": 0.1}, {"state": "the path's end", "is": "a minimum", "energy_eV": -1.48, "lengths_Å": {"Si159–Ge11": 2.38, "Cl160–Sn12": 2.37, "Si159–Cl160": 4.5}, "stiff_vibrations_per_cm": [2206, 2217, 2230], "bonded_neighbours_Å": {"Ge11": "Si159 2.38, Ge27 2.45, Ge23 2.45, Sn12 2.68", "Sn12": "Cl160 2.37, Ge28 2.61, Ge24 2.61, Ge11 2.68", "Si159": "H161 1.48, H163 1.48, H162 1.48, Ge11 2.38", "Cl160": "Sn12 2.37"}, "loewdin_charges_e": {"Ge11": -0.11, "Sn12": 0.56, "Si159": 0.44, "Cl160": -0.35, "mean of all atoms": 0.03}, "gap_eV": {"r²SCAN+rVV10": 1.77, "HSE06-D3(BJ)": 2.16}, "dipole_e_Å": -0.05}]}, "structures": {"about": "Positions in Å of the reacting groups and the atoms that hold them, with the vacuum along +z. The slab is periodic in its plane, so two bonded atoms may be printed a cell apart. The minima and saddles are r²SCAN+rVV10's.", "the path's start": "Ge11 8.25 8.00 15.81; Sn12 10.90 8.00 15.22; Ge23 8.11 6.11 14.14; Ge24 11.92 5.90 14.06; Ge27 8.11 9.89 14.14; Ge28 11.92 10.11 14.06; Si159 10.55 8.00 19.05; Cl160 12.25 7.99 17.84; H161 11.06 8.00 20.43; H162 9.80 9.23 18.74; H163 9.79 6.78 18.74", "the saddle": "Ge11 8.44 8.00 15.61; Sn12 11.04 8.00 15.23; Ge23 8.09 6.05 14.12; Ge24 11.94 5.86 14.07; Ge27 8.09 9.95 14.12; Ge28 11.94 10.14 14.07; Si159 8.74 8.06 18.36; Cl160 11.02 8.02 17.84; H161 9.30 8.10 19.75; H162 7.98 9.33 18.27; H163 7.95 6.81 18.35", "the path's end": "Ge11 8.54 8.00 15.42; Sn12 11.22 8.00 15.44; Ge23 8.10 6.00 14.07; Ge24 11.92 5.90 14.06; Ge27 8.10 10.00 14.07; Ge28 11.92 10.11 14.06; Si159 7.57 8.00 17.59; Cl160 12.07 8.00 17.66; H161 8.64 8.00 18.61; H162 6.73 9.21 17.75; H163 6.73 6.79 17.76"}, "notes_on_the_results": {"doubts": ["Another proposed path, which might be lower, came to nothing in DFT. It reacted in another way first."]}, "run_times": ["relaxations with the learned potential PET-MAD and D3(BJ) (158 atoms): 48 s on 8 vCPUs (AMD EPYC).", "r²SCAN+rVV10 relaxation in our DFT code, with the learned potential PET-MAD choosing the steps, 6 runs (158 to 163 atoms): 99 to 530 s each on 16 vCPUs (AMD EPYC, Intel Xeon).", "r²SCAN+rVV10 single point in our DFT code, with a search for lower electronic states, 9 runs (158 to 163 atoms): 179 to 529 s each on 16 vCPUs (AMD EPYC, Intel Xeon).", "search for the step's paths with the learned potential PET-MAD and D3(BJ) (163 atoms): 2,731 s on 16 vCPUs (AMD EPYC).", "r²SCAN+rVV10 relaxation of a molecule in our DFT code, with the learned potential PET-MAD choosing the steps (5 atoms): 15 s on 8 vCPUs (AMD EPYC).", "r²SCAN+rVV10 single point of a molecule in our DFT code, with a search for lower electronic states (5 atoms): 17 s on 8 vCPUs (AMD EPYC).", "r²SCAN+rVV10 search for saddles and their ends in our DFT code, with the learned potential PET-MAD choosing the steps (163 atoms): 19,757 s on 16 vCPUs (AMD EPYC).", "rev-vdW-DF2 single point of a molecule in our DFT code, with a search for lower electronic states (5 atoms): 19 s on 8 vCPUs (AMD EPYC).", "RPBE single point of a molecule in our DFT code, with a search for lower electronic states (5 atoms): 10 s on 8 vCPUs (AMD EPYC).", "HSE06-D3(BJ) single point of a molecule in our DFT code, with a search for lower electronic states (5 atoms): 18 s on 8 vCPUs (AMD EPYC).", "rev-vdW-DF2 single point in our DFT code, with a search for lower electronic states (158 atoms): 657 s on 16 vCPUs (Intel Xeon).", "RPBE single point in our DFT code, with a search for lower electronic states (158 atoms): 321 s on 16 vCPUs (Intel Xeon).", "HSE06-D3(BJ) single point in our DFT code, with a search for lower electronic states (158 atoms): 40 s on one H100.", "rev-vdW-DF2 single points on 3 structures in our DFT code, with a search for lower electronic states (163 atoms): 622 s on 16 vCPUs (AMD EPYC).", "RPBE single points on 3 structures in our DFT code, with a search for lower electronic states (163 atoms): 977 s on 16 vCPUs (Intel Xeon).", "HSE06-D3(BJ) single points on 3 structures in our DFT code, with a search for lower electronic states (163 atoms): 126 s on one H100.", "r²SCAN+rVV10 force constants by finite differences in our DFT code, 4 runs (158 to 163 atoms): 1,089 to 4,964 s each on 16 vCPUs (AMD EPYC, Intel Xeon).", "r²SCAN+rVV10 force constants by finite differences in our DFT code (5 atoms): 81 s on 8 vCPUs (AMD EPYC).", "single points of a molecule or a capped cluster in HSE06-D3(BJ), ωB97M-V, r²SCAN+rVV10, in a triple-zeta basis, in our DFT code, 2 runs (5 to 21 atoms): 8 to 44 s each on 8 vCPUs (AMD EPYC, AMD EPYC 9755).", "single points of a molecule or a capped cluster in HSE06-D3(BJ), ωB97M-V, r²SCAN+rVV10, in a triple-zeta basis, in our DFT code, 3 runs (26 atoms): 34 to 57 s each on 16 vCPUs (AMD EPYC 9755, Intel Xeon)."]}